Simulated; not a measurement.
{"formula": "BaLa2Sc2O7", "space_group": "P4_2/mnm", "property": "point defect", "of": {"defect": "Zr on Sc's site"}, "method": {"name": "r²SCAN supercell at one k-point, searched from several starting structures in PBEsol, corrected for its size, and set against HSE06's band edges", "program": "VASP 6.6.1, with our DFT code for the band edges and the permittivity, and pydefect 0.10.1 for the correction", "known_error": "Twenty donors' levels were 0.15 eV from measured ones on average, but the seven deeper than 0.1 eV were 0.4 off and the worst 1.4; formation energies were 0.5 eV off for Schottky and Frenkel pairs, nearly all in halides, and a like calculation of neutral oxygen vacancies was 0.8 eV off."}, "notes": ["Charges from +1 to −1 were calculated, in a supercell of 192 atoms whose images lie 11.6 Å apart. There, at one mean-value k-point, away from Γ, VASP relaxed ten defect structures with PBEsol, and then, with r²SCAN, the best at each charge that the defect held. A relaxation stops, often at its first step in the second functional, once it is predicted to gain under 4 meV more in the first or 8 meV in the second, and that gain is counted. One that runs out of steps may have up to 50 meV left. The size correction (after Kumagai and Oba) uses a static permittivity of 25.", "The remaining notes are on the crystal's structure and ground state.", "The gap in r²SCAN is typically 20 to 30% too narrow, by our tests."], "caution": "Some of these results are doubtful; see the notes after them.", "structure": {"cell": {"a": 5.824, "c": 20.663}, "sites": [["Ba", "4f", 0.2418, 0.2418, 0], ["La", "8j", 0.23, 0.23, 0.1836], ["Sc", "8j", 0.2443, 0.2443, 0.4007], ["O", "4e", 0, 0, 0.0942], ["O", "4e", 0, 0, 0.376], ["O", "4g", 0.2813, 0.7187, 0], ["O", "8h", 0, 0.5, 0.11], ["O", "8j", 0.305, 0.305, 0.2921]], "relaxed_in": "r²SCAN", "starting_structure": "a calculated one from the Materials Project"}, "values": {"host_band_gap_eV": 5.33, "stable_charges": [1, 0], "further_charges_may_be_stable": true, "transition_levels": [{"charges": "+1/0", "above_valence_band_eV": null, "below_conduction_band_eV": null}], "formation_energy_with_fermi_level_at_valence_band_top_eV": {"+1": -4.08, "0": null, "-1": 6.79}, "formation_energy_with_fermi_level_in_mid_gap_eV": -1.41, "growth_for_these_energies": {"favours_the_defect": "most", "chemical_potentials_from_elements_at_0_K_eV": {"Zr": -0.11, "Sc": -1.02}, "in_equilibrium_with": ["elemental Ba", "solid La₂O₃ from the Materials Project", "solid LaScO₃ from the Materials Project", "solid BaZrO₃ from the Materials Project"]}, "unpaired_electrons": {"+1": 0, "0": 1}}, "ground_state": {"method": "r²SCAN", "program": "our DFT code", "energy_above_hull_meV_per_atom": 0, "magnetic_order": "none"}, "notes_on_the_results": {"notes": ["Aligned by the mean electrostatic potential, HSE06's valence-band top lies 0.69 eV below r²SCAN's, and its conduction-band bottom 0.38 eV above r²SCAN's, whose gap is 4.26 eV with the supercell's settings. Unless it is said below, a deep level stays put while those edges move, so its depth changes by that edge's shift.", "It isn't known whether the defect can turn negative.", "At a charge of +1, it has 6 O at 2.05 to 2.25 Å, where Sc had 6 O at 2.06 to 2.30 Å. At a charge of 0 the defect has the localised electron. 36% of its orbital is on one Zr, with 15% in all on two La nearby. The Zr's 6 bonds to O, of 2.05 to 2.25 Å, change by between −0.03 and +0.04 Å.", "The following capture's numbers are only for information, and aren't settled, since the energy of one of its two charges isn't. At a charge of 0 the defect can capture a hole from the valence-band top, which frees 4.88 eV. The atoms then move, by 1.7 amu^½ Å in mass-weighted distance, and give 0.55 eV to phonons, so the emission peaks at 4.34 eV. Of that relaxation, 0.22 eV is the correction for the cell's size, mostly for the ions' polarisation beyond it. The motion and its forces are only those within the cell. By the forces that set off that motion, the phonons' mean energy is 71 meV, and so the Huang–Rhys factor is 7.7. That makes the band 0.46 eV wide at half its height in the cold, and 0.49 eV at 300 K. The two states' parabolas cross 8.6 eV up, which is the classical barrier to capture without light. Any error in HSE06's gap passes into these energies.", "Where Zr has a partly filled d or f shell, its levels are less sure, since r²SCAN misplaces such a shell. Much of the conduction-band bottom lies on La, whose 4f levels r²SCAN misplaces, so the defect's levels are less sure than usual. At a charge of −1 the extra electrons spread widely from each of the search's usual starting structures that settled in PBEsol, whose conduction band lies too low. So four distorted starting structures were relaxed again at a k-point where that band lies 0.40 eV higher. None gave a settled structure with those electrons localised in the gap. A DX centre isn't ruled out.", "At a charge of 0 the electron is loosely trapped. In our tests such ones came out up to 1.1 eV deeper than in HSE06, so that charge's energy and levels aren't settled.", "These numbers aren't settled, and are only for information. With the Fermi level at the valence-band top, the formation energy came out at 0.81 eV at a charge of 0. A localised carrier's energy is from an orbital of the distorted cell without it, and moves with its band edge from r²SCAN to HSE06. Counted from the valence-band top, the runs put the level (+1/0) at 4.88 eV.", "O₂ is taken as no richer than at 1000 K and 1 bar, and all else is at 0 K. With the Fermi level less than 4.08 eV above the valence-band top its energy is below zero, so it would form until it had pushed the Fermi level back.", "At a charge of −1, where it isn't stable, the last carriers may be the band's own, which only so small a cell holds near the defect. Only the nearest neighbours are listed, so longer bonds may be left out. HSE06 often makes so wide a gap too narrow, by a few tenths of an eV or, in the widest, by over 2 eV, so levels may lie further from one edge or both than is given, and one just inside the true gap may be missed. The edges' error also passes into the formation energies of charged states, and of those with a shallow or localised carrier."]}, "run_times": {"this_property": ["Our DFT code, r²SCAN single point (48 atoms, 16 k-points): 43 s on 4 vCPUs (Intel Xeon).", "Our DFT code, HSE06 single point with band energies (48 atoms, 16 k-points, bands at 2 k-points): 7.2 min on 32 vCPUs (Intel Xeon).", "Our DFT code, r²SCAN single point with band energies (48 atoms, 36 k-points, bands at 4 k-points): 24 s on 16 vCPUs (Intel Xeon).", "Our DFT code, r²SCAN DFPT Γ-point phonons, permittivity and Born charges with their ground state (48 atoms, 16 k-points, 16-point k-mesh for the field's response in a reduced basis): 25 min on 16 vCPUs (AMD EPYC).", "pydefect, finite-size charge corrections, 16 runs: 2 to 19 s each on 4 vCPUs (AMD EPYC), summing to 1.9 min.", "Its runs, timed or not, include those on the perfect crystal, and any on an element, but not those behind its hull of competing phases."]}}